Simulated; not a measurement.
{"formula": "Fe5Zn3", "space_group": "Pmm2", "property": "orbital make-up of the electronic states", "method": {"name": "r²SCAN, with Löwdin's projections of the states", "program": "our DFT code", "known_error": "In our tests on 61 crystals, our DFT code and VASP agreed within 0.05 eV on a centre and 1 point on a share nine times in ten, but another choice of orbitals often changes a share by 10 to 60% of itself, and typically moves a centre by 0.1 eV, or by 0.3 for an early metal's d and 0.7 for a metal's p."}, "notes": ["Our DFT code projects the states on free atoms' orbitals, made orthogonal by Löwdin's method, and our own script averages over energy, so counts and shares are approximate.", "A shell's centre is the mean energy of the middle 80% of its filled states, over all its element's atoms, and its marks are the means around their 10% and 90% points. Its count includes its share of the bonds, so a formally empty shell has one too.", "In our tests against measurement (in arXiv:1505.05245 and arXiv:2007.11150), r²SCAN put the d states of Zn and Cd 1.6 to 3.2 eV too high.", "Energies are from the Fermi level, and states are counted down to −12 eV, or −17 for Zn 3d. A shell may have gaps between its marks, so its centre is a mean and needn't be a level. Weight in a distant band can pull a mark far out, and the centre too.", "Densities of states are of both spins, and are converged to about 5%, except beside narrow peaks and in dips. Those at the Fermi level are averaged over about 0.1 eV, so beside a steep edge they take in its tail.", "The rest of the states lies in shells that aren't named, such as most elements' outer s, or in no orbital, as between the atoms. Most metals' empty p shells aren't projected on, so their neighbours' counts and shares take in part of that weight.", "The remaining notes are on the crystal's structure and ground state.", "r²SCAN puts the magnetic metals Cr, Fe and Co too low in energy beside many of their compounds, so one that has been made can seem unstable, most of all where that element is among its competing phases.", "r²SCAN can give a metal moments that are too large, or that the real one lacks, and can choose the wrong order."], "caution": "The crystal's structure or ground state is in some doubt; see the notes after the results.", "values": {"filled_shells": {"Fe 3d": {"electrons_per_atom": 6.8, "centre_eV": -2.75, "lower_mark_eV": -4.7, "upper_mark_eV": -0.9}, "Zn 3d": {"electrons_per_atom": 10.0, "centre_eV": -7.66, "lower_mark_eV": -8.1, "upper_mark_eV": -7.1}}, "states_at_the_fermi_level_per_eV_per_atom": 0.43, "mean_states_per_eV_per_atom_in_ranges_from_the_fermi_level": {"−1.5 to 0 eV": 0.69, "−0.3 to 0 eV": 0.46, "0 to 0.3 eV": 0.54, "0 to 1.5 eV": 0.62}, "shares_at_the_fermi_level_percent": {"Fe 3d": 72, "Zn 3d": 1, "the rest": 27}, "states_at_the_fermi_level_per_eV_per_atom_of_its_element": {"Fe 3d": 0.49, "Zn 3d": 0.011}}, "structure": {"cell": {"a": 3.322, "b": 5.454, "c": 5.528}, "sites": [["Fe", "1a", 0, 0, 0.0031], ["Fe", "1a", 0, 0, 0.4792], ["Fe", "1b", 0, 0.5, 0], ["Fe", "2h", 0.5, 0.2468, 0.2361], ["Zn", "1b", 0, 0.5, 0.484], ["Zn", "2h", 0.5, 0.2466, 0.7424]], "relaxed_in": "r²SCAN", "starting_structure": "a calculated one from the Alexandria database"}, "ground_state": {"method": "r²SCAN", "program": "our DFT code", "energy_above_hull_meV_per_atom": 46, "magnetic_order": "ferromagnetic"}, "notes_on_the_results": {"notes": ["Within 1.5 eV of the Fermi level the density of states, per eV and atom and averaged over about 0.1 eV, is highest (1.00) at the lower end of that range. Within 1.5 eV of the Fermi level it is lowest (0.40) at −0.05 eV.", "The remaining notes are on the crystal's structure and ground state.", "The crystal's relaxation moved far from the starting structure.", "Another structure of this formula, one from Alexandria in space group Cmmm, lies 25 meV per atom below the crystal."]}, "run_times": {"this_property": ["Our DFT code, r²SCAN single point with density of states (8 atoms, 539 k-points, 2,880-point k-mesh for the density of states, spin-polarised): 2.8 min on 16 vCPUs (Intel Xeon)."]}}